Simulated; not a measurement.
{"formula": "InNb3S6", "space_group": "P6_3/mcm", "property": "electric field gradients and quadrupole couplings", "method": {"name": "r²SCAN", "program": "dft", "known_error": "In our tests on 74 crystals, 83 quadrupole couplings of various elements lay typically 10% from the measured ones, and within 25% four times in five, though small ones can be far off."}, "notes": ["The gradients are for atoms at rest. Vzz is the tensor's principal value of largest size. A coupling is the size of eQVzz/h, for the isotope's tabulated quadrupole moment Q (Stone, IAEA, INDC(NDS)-0833, 2021). A site's number counts its element's sites in the structure's order.", "Spin–orbit coupling is left out, which can move the gradients at and beside In. In our tests it moved some heavy elements' by next to nothing, and Bi's in Bi₂Se₃ by over half."], "caution": "Some of these results are doubtful; see the notes after them.", "structure": {"cell": {"a": 5.824, "c": 13.608}, "sites": [["In", "2b", 0, 0, 0], ["Nb", "2a", 0, 0, 0.25], ["Nb", "4c", "1/3", "2/3", 0.25], ["S", "12k", 0.3343, 0, 0.1354]], "relaxed_in": "r²SCAN", "starting_structure": "a guess, made by putting other elements into another crystal's structure, and relaxing or resizing it with learned potentials"}, "values": {"sites": {"In": {"Vzz_1e21_V_per_m2": -4.76, "asymmetry": 0.0, "Vzz_axis": "along c", "isotope": "115In", "quadrupole_coupling_size_MHz": 88.9, "highest_NQR_line_MHz": 14.8}, "Nb1": {"Vzz_1e21_V_per_m2": -4.22, "asymmetry": 0.0, "isotope": "93Nb", "quadrupole_coupling_size_MHz": 32.6, "highest_NQR_line_MHz": 5.44}, "Nb2": {"Vzz_1e21_V_per_m2": -1.82, "asymmetry": 0.0, "isotope": "93Nb", "quadrupole_coupling_size_MHz": 14.1, "highest_NQR_line_MHz": 2.35}, "S": {"Vzz_1e21_V_per_m2": 4.15, "asymmetry": 0.38, "isotope": "33S", "quadrupole_coupling_size_MHz": 6.97, "highest_NQR_line_MHz": 3.56}}}, "ground_state": {"method": "r²SCAN", "program": "dft", "energy_above_hull_meV_per_atom": 10, "magnetic_order": "none"}, "notes_on_the_results": {"notes": ["By Löwdin's projections, In's p orbital along the axis of Vzz holds 0.53 electrons, and the two across it 0.47 each on average. These counts move charge from anions to cations, so they compare only between sites with like neighbours, and to about 0.03 electron. In our tests an imbalance of under 0.2 electron followed the gradient poorly.", "At Nb1, Nb2 and S, a coarser mesh of k-points may change the gradient by up to a quarter, or by 0.04 × 10²¹ V/m² where it is small."]}, "run_times": {"this_property": ["r²SCAN single point with electric field gradients, 2 runs (20 atoms): 13 s (324 k-points) and 14 s (605 k-points) on 16 vCPUs (AMD EPYC).", "r²SCAN single point (20 atoms, 324 k-points): 14 s on 16 vCPUs (AMD EPYC).", "Together these used 11 vCPU-minutes."]}}